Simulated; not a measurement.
{"formula": "BaCo4InO7", "space_group": "P1", "property": "surface energy and band edges", "of": {"face": "(0 1 0)", "terminations": ["Co, with O at 0.12 Å and Co2O3 at 0.86 Å beneath it as cut", "Co, with O at 0.27 Å and BaCoInO at 0.87 Å beneath it as cut"]}, "method": {"name": "r²SCAN+U (U = 2.3 eV on Co) on a slab", "program": "dft", "known_error": "Magnets with a gap are untested, and on ten faces of other crystals ionisation energies were on average 0.8 eV too low in r²SCAN and 0.4 eV off in HSE06, and up to 1.7 and 1.1 too low. No slab in those tests had a U."}, "notes": ["The slab was started in the crystal's magnetic order, and no other was tried at the face.", "The moments are sizes, for each element's outermost atoms, however deep those lie. Each is within a sphere whose radius is about 0.4 of its atom's shortest bond, so a change in that bond at the face changes the value by that alone.", "The cut parts a slightly buckled plane of atoms, and a face that ends in the whole plane can have very different values.", "The slab's two sides differ, so its energy and stress are their means, and any pair of numbers is in the order of the terminations.", "The slab is bare and stoichiometric. A learned potential (PET-OMat) chose its cut and starting positions, from which r²SCAN+U relaxed it, with its middle held. A reconstruction may have been missed.", "The remaining notes are on the crystal's structure and ground state.", "In our tests on oxides, the gap in r²SCAN with a U missed measured ones by 0.5 eV on average, and was about as often too wide as too narrow.", "r²SCAN+U can choose the wrong magnetic order, or give one to a crystal that really has none.", "With a U, an order of the d orbitals can distort a crystal far more than it really does."], "caution": "Some of these results are doubtful; see the notes after them.", "structure": {"cell": {"a": 6.215, "b": 6.236, "c": 10.156, "alpha": 90.29, "beta": 90.16, "gamma": 119.88}, "sites": [["Ba", "1a", 0, 0, 0], ["Ba", "1a", 0.3281, 0.6735, 0.5052], ["Co", "1a", 0.0117, 0.498, 0.8145], ["Co", "1a", 0.3216, 0.1593, 0.3152], ["Co", "1a", 0.4831, 0.9994, 0.8149], ["Co", "1a", 0.5051, 0.5236, 0.8196], ["Co", "1a", 0.6574, 0.3375, 0.5647], ["Co", "1a", 0.6698, 0.3347, 0.0654], ["Co", "1a", 0.8175, 0.6835, 0.3151], ["Co", "1a", 0.8534, 0.1817, 0.3157], ["In", "1a", 0.3238, 0.6789, 0.1246], ["In", "1a", 0.9985, 0.9971, 0.6232], ["O", "1a", 0.0056, 0.4437, 0.0039], ["O", "1a", 0.1391, 0.8365, 0.2319], ["O", "1a", 0.154, 0.8232, 0.7419], ["O", "1a", 0.1833, 0.3711, 0.2665], ["O", "1a", 0.1983, 0.3478, 0.7405], ["O", "1a", 0.3219, 0.1103, 0.5026], ["O", "1a", 0.4469, 0.0005, 0.0033], ["O", "1a", 0.541, 0.5504, 0.0022], ["O", "1a", 0.6609, 0.8676, 0.2483], ["O", "1a", 0.664, 0.3473, 0.7592], ["O", "1a", 0.6709, 0.3354, 0.2595], ["O", "1a", 0.6879, 0.8545, 0.7612], ["O", "1a", 0.7731, 0.6719, 0.5034], ["O", "1a", 0.8685, 0.2032, 0.5024]], "relaxed_in": "r²SCAN+U (U = 2.3 eV on Co)", "starting_structure": "a calculated one from the Materials Project", "slab": {"atoms": 78, "thickness_A": 16.2, "surface_cell": {"a": 6.22, "b": 10.16, "gamma": 89.8}}}, "values": {"mean_surface_energy_J_per_m2": 1.22, "ionisation_energy_eV": [5.15, 4.1], "electron_affinity_eV": [4.41, 3.36], "mean_tensile_surface_stress_averaged_over_directions_N_per_m": 0.0, "outer_atoms_move_out_from_slab_middle_A": [{"Co": -0.36}, {"Co": -0.69}], "moment_within_spheres_of_topmost_atoms_μB": [{"Co": 2.67}, {"Co": 2.39}], "their_moment_within_spheres_in_the_crystal_μB": [{"Co": 2.75}, {"Co": 2.38}]}, "ground_state": {"method": "r²SCAN+U", "program": "dft", "energy_above_hull_meV_per_atom": 17, "magnetic_order": "ferrimagnetic"}, "notes_on_the_results": {"notes": ["Those differ slightly, which adds to the error of any difference between the runs, and can by itself fail a check.", "Relaxing forms new Co–O bonds of 1.98 Å in place of severed ones.", "It moves Co atoms by up to 1.1 Å, so the values are of a face that has rearranged, and may no longer end as it was cut.", "A calculation of the band edges in HSE06 failed.", "The cut breaks 9.5 Co–O (1.84 to 1.97 Å), 6.3 Ba–O (2.75 to 3.36 Å) and 3.2 In–O (2.20 to 2.24 Å) bonds per nm², besides 3.2 Ba–O (3.40 to 3.49 Å) contacts, for the two new faces together.", "In the slab's middle, the orbitals that have a U started from the crystal's own filling. Near its faces they went on from a thinner slab's, which had started from that too. The free atoms were slightly shaken. Some or all of the outer Co ions ended in another filling than the crystal's. The outer ions' other fillings weren't searched, and one may lie lower.", "Another cut of this face, which the learned potential puts about as low or lower, wasn't calculated to the end or failed a check.", "The remaining notes are on the crystal's structure and ground state.", "The crystal's relaxation moved far from the starting structure.", "The crystal's relaxation began in space group P6_3mc with 26 atoms in the primitive cell, and didn't keep that symmetry.", "Its opposed Co moments are equal, as in an antiferromagnet, and it counts as ferrimagnetic only because no symmetry relates their sites."]}, "run_times": {"this_property": ["The learned potential PET-OMat, first guess at the structure, which DFT may not use (26 atoms): 16 s on 4 vCPUs (AMD EPYC).", "The learned potential PET-OMat, screening and relaxations of candidate slabs, 4 runs: from 87 s (at most 96 atoms, 1 face) to 8.5 min (at most 96 atoms, 12 faces) on 16 vCPUs, summing to 16 min.", "r²SCAN+U single point, with its SCF unconverged, 9 runs (78 atoms, spin-polarised, cell with vacuum): from 59 min (15 k-points) to 3.2 h (25 k-points) on 16 vCPUs (AMD EPYC), summing to 19 h.", "r²SCAN+U single point, out of memory, 5 runs (78 atoms, spin-polarised, cell with vacuum): from 6 s (15 k-points) to 14 s (25 k-points) on 32 vCPUs (AMD EPYC), summing to 45 s.", "r²SCAN+U single point (78 atoms, 25 k-points, spin-polarised, cell with vacuum): 3.3 h on 16 vCPUs (AMD EPYC).", "r²SCAN+U single point, 11 runs (spin-polarised): from 39 s (52 atoms, 6 k-points, cell with vacuum) to 71 min (78 atoms, 54 k-points, cell with vacuum) on 16 vCPUs (AMD EPYC), summing to 2.1 h.", "r²SCAN+U single point, 2 runs (78 atoms, spin-polarised, cell with vacuum): 22 min (54 k-points) and 56 min (81 k-points) on 32 vCPUs.", "r²SCAN+U relaxation in a fixed cell, 3 runs (spin-polarised): from 2.8 min (26 atoms, 105 k-points, 7 steps) to 12 min (52 atoms, 12 k-points, cell with vacuum, 9 steps) on 16 vCPUs (AMD EPYC), summing to 24 min.", "r²SCAN+U single point with band energies, 3 runs (spin-polarised): from 15 s (26 atoms, 24 k-points, bands at 1 k-point) to 3.9 min (78 atoms, 15 k-points, bands at 17 k-points, cell with vacuum) on 16 vCPUs (AMD EPYC), summing to 4.8 min.", "HSE06 single point with band energies (26 atoms, 24 k-points, bands at 4 k-points, spin-polarised): 2.5 min on 16 vCPUs (AMD EPYC).", "HSE06 single point, with its SCF unconverged (52 atoms, 6 k-points, spin-polarised, cell with vacuum): 12 min on 16 vCPUs (AMD EPYC).", "HSE06 single point, unfinished (52 atoms, 6 k-points, spin-polarised, cell with vacuum): 20 h on 16 vCPUs (AMD EPYC).", "r²SCAN+U relaxation in a fixed cell, with its SCF unconverged (52 atoms, 12 k-points, spin-polarised, cell with vacuum): 22 min on 16 vCPUs (AMD EPYC).", "r²SCAN+U relaxation in a fixed cell (52 atoms, 12 k-points, spin-polarised, cell with vacuum, 8 steps): 88 min on 32 vCPUs (AMD EPYC).", "Together these used 813 vCPU-hours.", "These runs were for 7 cuts of its faces together."]}}